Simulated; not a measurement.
{"fragment": "Ta(HCl)(NH)Cl4", "formula": "TaH2NCl5", "face": "ε-TaN(10-11)", "about": "Part of a network of reactions for the thermal atomic layer deposition of TaN on itself. The slab was cut from the crystal at rev-vdW-DF2's lattice (a = 5.210, c = 2.913 Å), and is 9.2 Å thick, with its lowest 58% of atoms held and N outermost. In rev-vdW-DF2 it had the lowest surface energy of 12 endings with the film's own formula, of 4 low-index faces that aren't polar, each in its smallest cell. In rev-vdW-DF2's tests of this slab with Cl, CO and an adatom, a finer k-mesh than the energies' moved an energy of adsorption by up to 0.02 eV (0.7%), a wider cell (where the site was the same) by 0.006 eV (0.3%), and more held layers by 0.03 eV (1.1%), where the percentages are of those energies' mean size. Vibrations are taken on a rigid slab, so by the reduced mass the stretch of a bond to one of its N, other than H's, can be a quarter or more too low. The film is taken to be this form of the crystal, though it may grow in another, or be amorphous.", "method": "Plane-wave PAW DFT. rev-vdW-DF2 made the structures and vibrations, from starts that learned potentials proposed, and r²SCAN+rVV10, optB88-vdW and RPBE are single points on those structures. optB88-vdW is close kin to rev-vdW-DF2, so their agreement shows little, and RPBE has no dispersion, so it binds large fragments too weakly. A star marks what is adsorbed. Each fragment is alone in its cell on a clean face, where a film that grows is crowded and rough. Energies are electronic, with no zero-point energy unless they say so. The slab is Ta48N48, with its lowest 56 atoms held, in a cell of 1.12 nm² by 27.5 Å, with a dipole correction. Its k-mesh is 2×2 shifted for structures and 3×3 shifted for energies, which are extrapolated from a Gaussian smearing of 0.2 eV. Each energy had a search for lower electronic states. rev-vdW-DF2's also tested for a magnet, and the other methods have spin only where it found one. Free molecules and solids were relaxed in rev-vdW-DF2 too, in cells and meshes of their own, and each method has one cutoff for them and the slab. Atoms count as bonded within 1.22 times the sum of their covalent radii plus 0.1 Å, and hollows of different stacking aren't told apart. Wavenumbers are with the slab held still, so by the reduced mass the stretch of a bond to one of its atoms is too low, by up to about half where that atom is much the lighter.", "search": "The learned potential PET-MAD relaxed 112 starts, which were made by docking it at random sites. It then tried 96 changes to the lowest. Another learned potential relaxed 144 more starts. DFT relaxed 2 of the proposed structures.", "known_errors": ["Against 9 binding energies of H, O and small molecules on Ru, Rh and Ir, derived from measurements, the mean absolute error was 0.33 eV (29% of the mean size) in rev-vdW-DF2, 0.49 (43%) in r²SCAN+rVV10, 0.33 (29%) in optB88-vdW and 0.29 (25%) in RPBE. In rev-vdW-DF2, all of them were too strong. RPBE's error is mostly that of NH₃ and two alkanes, which it binds too weakly or not at all. In rev-vdW-DF2, 7 differences between them of over 0.2 eV (0.61 on average) were 25% off, and 100% had the right sign. So rev-vdW-DF2 missed our pass mark (0.2 eV and 25%, with differences under 50% off and 85% right in sign). Trends between faces are barely tested. No measured case had a halogen, a precursor or a large ligand, or was on Mo or a compound.", "In all 26 whole reactions that were checked against tabulated enthalpies (of metal halides, carbonyls and RuO₄), all four methods put the way from the gaseous precursor to the film too far uphill, by a mean 1.6 to 1.9 eV a molecule (47% to 57% of the mean size). Their spread doesn't show this error, and how it's shared among the steps is unknown.", "A random 75 early fragments were searched again, about three times as hard and from another seed. In rev-vdW-DF2 that found a state over 0.1 eV lower (3% of a mean formation energy) in 6 of them, by at most 0.8 eV. The larger ones among them had had about 50 to 65 starts on PET-MAD, where later ones have 112."], "first_starts_that_became_something_else_on_PET-MAD": {"Ta(NH)Cl3* + 2 Cl* + H*": 28, "Ta(NH)Cl4* + Cl* + H*": 16, "Ta(NH)Cl2* + 3 Cl* + H*": 15, "Ta(NH)Cl3* + HCl* + Cl*": 12, "others": 32}, "formation_energy_eV": {"reaction": "Ta(solid) + 5 HCl(g) + NH3(g) → Ta(HCl)(NH)Cl4* + 3 H2(g)", "rev-vdW-DF2": -7.06, "r²SCAN+rVV10": -7.64, "optB88-vdW": -7.55, "RPBE": -4.42, "range": "3.22 eV, 48% of their mean size (0.58 eV without RPBE)", "signs": "agree"}, "in_rev-vdW-DF2": {"bonded": "Ta to 1 N and 3 Ta; Cl to 1 Ta (×3); N to 2 Ta", "bonds_to_the_slab_Å": {"Ta1–N(s)": [1.94], "Ta1–Ta(s)": [3.0, 3.26, 3.5], "Cl4–Ta(s)": [2.62], "Cl6–Ta(s)": [2.77], "Cl7–Ta(s)": [2.5], "N8–Ta(s)": [2.25, 2.29]}, "own_bonds_Å": {"Ta1–Cl2": 2.84, "Cl2–H3": 1.32, "Ta1–Cl4": 2.47, "Ta1–Cl5": 2.44, "Ta1–Cl6": 2.54, "Ta1–Cl7": 2.76, "Ta1–N8": 2.09, "N8–H9": 1.03}, "bader_charge_e": -1.26, "bader_charges_e": {"Ta1": 2.23, "Cl2": -0.31, "H3": 0.34, "Cl4": -0.6, "Cl5": -0.61, "Cl6": -0.62, "Cl7": -0.63, "N8": -1.38, "H9": 0.33}, "work_function_eV": {"clean": 4.28, "with_it": 4.25}, "d_band_centre_of_the_bonded_atoms_when_clean_eV": 0.9, "largest_move_of_a_slab_atom_Å": 0.29, "wavenumbers_cm-1": "35 43 54 60 83 90 108 128 136 139 147 164 170 198 230 240 259 280 315 332 390 457 517 741 838 2529 3265", "poses_and_their_eV_above_it_on_the_structures_mesh": [["Ta to 1 N and 3 Ta; Cl to 1 Ta (×3); N to 2 Ta", 0.0], ["Ta to 1 N and 3 Ta; Cl to 2 Ta (×2); N to 3 Ta", 0.37]], "structure_Å": "Ta1 0.00 0.00 1.74; Cl2 0.53 -0.41 4.50; H3 0.22 0.87 4.54; Cl4 -1.81 -1.64 2.11; Cl5 -0.32 2.17 2.80; Cl6 1.43 -2.10 1.82; Cl7 2.61 0.89 1.76; N8 -1.55 0.77 0.57; H9 -2.28 1.22 1.15; Ta(s) -0.33 1.32 -1.23; Ta(s) 1.76 -1.53 -0.87; Ta(s) -1.58 -1.27 -0.47; N(s) 0.34 -0.35 -0.14; Ta(s) 3.73 1.29 -0.45"}, "run_times": ["a search for a fragment's poses with the learned potential PET-MAD (105 atoms): 1,649 s on 16 vCPUs (Intel Xeon).", "relaxations with a learned potential, and not DFT (105 atoms): 44 s on one shared H100.", "rev-vdW-DF2 relaxation of a slab, 3 runs (96 to 105 atoms): 72 to 437 s each on 16 vCPUs (AMD EPYC, Intel Xeon).", "rev-vdW-DF2 single point on a slab, with a search for lower electronic states, 3 runs (96 to 105 atoms): 88 to 1,092 s each on 16 vCPUs (AMD EPYC, Intel Xeon).", "r²SCAN+rVV10 single point on a slab, with a search for lower electronic states, 2 runs (96 to 105 atoms): 280 to 364 s each on 16 vCPUs (AMD EPYC).", "optB88-vdW single point on a slab, with a search for lower electronic states, 2 runs (96 to 105 atoms): 127 to 324 s each on 16 vCPUs (Intel Xeon).", "RPBE single point on a slab, with a search for lower electronic states, 2 runs (96 to 105 atoms): 90 to 103 s each on 16 vCPUs (AMD EPYC, Intel Xeon).", "rev-vdW-DF2 force constants of an adsorbate by finite differences in the DFT code, 2 runs (105 atoms): 2,032 to 4,031 s each on 16 vCPUs (Intel Xeon)."]}